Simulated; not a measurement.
{"formula": "Ba2AgZn", "space_group": "Amm2", "property": "optical response and colour of a metal", "method": {"name": "r²SCAN", "program": "dft", "known_error": "In our tests on 21 metals, its reflectance near 633 nm missed the measured one by 4 percentage points in the median, but by 19 to 28 in copper, TiN and AuAl₂, and in an earlier test by 38 in VN."}, "notes": ["The spectrum is that of independent particles, without local fields or spin–orbit coupling. The free electrons' damping isn't calculated, but taken as 0.1 eV. The transitions between bands are smeared by 0.1 eV, and their lifetimes, which would smooth peaks and dips, are left out.", "A reflectance is a flat surface's at normal incidence, and the colour is that of its mirror reflection in daylight. They and ε are means over polarisations. The film is free-standing and has that mean ε, and the sunlight is AM1.5G. The sphere is far smaller than the wavelength, and a value for a range is a mean over photon energy. The dip is the lowest clear local minimum from 390 to 750 nm, and its place is only rough.", "r²SCAN puts the filled d bands of Ag too high, so any transitions from them begin too low, in a true metal by some tenths of an eV.", "The lowest plasmon is taken as the first energy at which ε₁ rises through zero with an ε₂ under 2, or under 5 if that zero is sharp. The strongest peak of energy loss can lie far higher."], "values": {"unscreened_plasma_energy_of_free_electrons_eV": 3.17, "least_unscreened_plasma_energy_over_polarisations_eV": 2.47, "polarisation_of_plasmon_and_onset": "along a", "lowest_plasmon_eV": 7.48, "interband_onset_eV": null, "reflectance_percent": {"450 nm": 43, "550 nm": 58, "633 nm": 65, "650 nm": 67}, "permittivity_at_633_nm": {"ε1": -7.4, "ε2": 7.3}, "dip_in_reflectance": {"wavelength_nm": 410, "reflectance_percent": 37}, "interband_ε2": {"0.5 eV": 70, "0.75 eV": 43, "1 eV": 27, "1.25 eV": 23, "1.5 eV": 18, "2 eV": 7.0, "3 eV": 5.3, "5 eV": 2.7}, "plasmonic_quality_−ε1/ε2_at_633_nm": 1.0, "colour_CIELAB": {"L*": 80, "a*": 1, "b*": 15, "C*": 15}, "sunlight_absorbed_by_an_opaque_piece_percent": 37, "daylight_through_a_10_nm_film_percent": 51, "width_of_hyperbolic_range_eV": 0.0, "absorption_of_a_small_sphere_in_water_um2_per_um3": {"400 to 700 nm": 42, "700 to 1350 nm": 5.9}, "mean_interband_ε2_from_800_to_2500_nm": 33}, "structure": {"cell": {"a": 4.938, "b": 4.764, "c": 12.247}, "sites": [["Ba", "2a", 0, 0, 0], ["Ba", "2b", 0.5, 0, 0.2812], ["Ag", "2a", 0, 0, 0.6954], ["Zn", "2b", 0.5, 0, 0.5828]], "relaxed_in": "r²SCAN", "starting_structure": "a calculated one from the Open Quantum Materials Database"}, "ground_state": {"method": "r²SCAN", "program": "dft", "energy_above_hull_meV_per_atom": 20, "magnetic_order": "none"}, "notes_on_the_results": {"notes": ["The free electrons' plasma energy is 3.17 eV (3.7 along a, 3.2 along b and 2.5 along c). The plasmon is given for light polarised along a, where the crystal conducts best. With the transitions between bands, the lowest plasmon lies at 7.48 eV, where that polarisation's ε₁ rises through zero and ε₂, with the free electrons' part, is 0.98. By axis, the lowest plasmons are: 7.48 eV along a, 7.36 eV (a zero at 3.33 eV is too damped) along b and 7.42 eV (a zero at 0.29 eV is too damped) along c.", "For light polarised along a, the ε₂ of the transitions between bands is already over 1 at 0.3 eV, the lowest energy that is looked at, so no onset is given. A clear window, in which it stays under 1 just above the plasmon, is looked for only where the plasmon lies under 5 eV.", "At 633 nm, depending on the polarisation, it reflects 62% along a, 69% along b and 65% along c, a contrast of 7 points.", "Between 0.5 and 5 eV, a small sphere of it in water absorbs with its most prominent peak at 3.86 eV, where its cross-section for each volume is 105 μm² per μm³ and ε is −3.0 + 2.4i for the polarisation that absorbs most. The sphere's plasmon needs ε₁ near −3.5 and a small ε₂.", "From 5.22 eV to 5.79 eV, ε₁ is negative for one polarisation and positive for another, and that is the widest of several such stretches. But to count as hyperbolic it has to be larger in size than ε₂ in both, and no such range is 0.05 eV wide. Within that stretch it comes nearest at 5.64 eV, where ε is −0.57 + 2.3i along a, 0.43 + 3.1i along b and −0.35 + 2.5i along c."]}, "run_times": {"this_property": ["r²SCAN single point with independent-particle optics (4 atoms, 400 k-points, 100-point k-mesh for the optics, 76 bands, k·p interpolation between the k-points): 45 s on 4 vCPUs (AMD EPYC)."]}}